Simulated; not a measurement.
{"formula": "YbNb2O6", "space_group": "C2/m", "property": "band gap", "method": {"name": "HSE06, without phonons or spin–orbit coupling", "program": "dft", "known_error": "In our tests on two compounds of divalent ytterbium, HSE06's gap without spin–orbit coupling was 0.3 and 0.85 eV narrower than the measured one."}, "notes": ["HSE06 with spin–orbit coupling isn't set up here for magnets.", "Spin–orbit coupling, which is left out, may change this gap.", "Coordinates of k are in the reciprocal axes of the conventional cell.", "The remaining notes are on the crystal's structure and ground state.", "r²SCAN binds trivalent Yb too weakly, by about 0.6 eV for each Yb atom beyond its usual error, and divalent YbCl₂ by 0.4, in our tests against measurement.", "r²SCAN can give a metal moments that are too large, or that the real one lacks, and can choose the wrong order."], "caution": "Some of these results are doubtful; see the notes after them.", "values": {"band_gap_eV": 0.76, "gap_type": "direct", "valence_top_at": "zone-boundary point k = (1, 0, 0)", "conduction_bottom_at": "zone-boundary point k = (1, 0, 0)", "least_direct_gap_eV": 0.76, "band_gap_with_spin_orbit_eV": null}, "structure": {"cell": {"a": 10.037, "b": 3.813, "c": 7.169, "beta": 116.6}, "sites": [["Yb", "2a", 0, 0, 0], ["Nb", "4i", 0.1799, 0, 0.6295], ["O", "4i", 0.019, 0, 0.6913], ["O", "4i", 0.2968, 0, 0.4295], ["O", "4i", 0.3429, 0, 0.887]], "relaxed_in": "r²SCAN", "starting_structure": "a calculated one from the Open Quantum Materials Database"}, "ground_state": {"method": "r²SCAN", "program": "dft", "energy_above_hull_meV_per_atom": 37, "band_gap_eV": 0.0, "band_gap_with_spin_orbit_eV": 0.0, "magnetic_order": "ferrimagnetic", "kind_of_order_is_decided_in_this_method": false}, "notes_on_the_results": {"notes": ["HSE06 loses the moments that r²SCAN has, so its result is for a state without any.", "The valence bands are as high at Γ, to within 0.01 eV.", "The structure was relaxed as a metal's, since r²SCAN leaves it no gap.", "The remaining notes are on the crystal's structure and ground state.", "The crystal lies 37 meV per atom above another structure of this formula, one built by analogy with a form of SrNb₂O₆, in space group Pnma.", "The magnetic order is undecided, since the lowest states are too close to rank with confidence.", "r²SCAN puts ytterbium's filled 4f states too high, which often closes a gap, and then makes its magnetic order unreliable. In that functional the crystal's electrons nearly fill whole bands, so the real one may well be a semiconductor.", "Spin–orbit coupling takes the ground state's density of states at the Fermi level from 0.46 to 0.78 per eV per atom. So large a change may come from a sharp peak, and is then unreliable.", "Its moment on Yb probably comes from its 4f states lying too high, since divalent Yb has none."]}, "run_times": {"this_property": ["HSE06 single point with band energies, 2 runs (9 atoms, 120 k-points, spin-polarised): 4.6 min (bands at 9 k-points) and 4.7 min (bands at 5 k-points) on 16 vCPUs (Intel Xeon).", "PBEsol+U single point, 2 runs (9 atoms, 24 k-points, spin-polarised): 37 to 64 s each on 4 vCPUs (Intel Xeon).", "HSE06 single point (9 atoms, 120 k-points, spin-polarised): 3.5 min on 16 vCPUs (Intel Xeon).", "Together these used 3.5 vCPU-hours."]}}